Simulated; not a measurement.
{"formula": "Ca2Au2Al3", "space_group": "C2/m", "property": "relaxed structure and formation energy", "method": {"name": "r²SCAN", "program": "our DFT code", "known_error": "On alloys and other crystals with few anions or none in our tests, it missed measured formation enthalpies by 0.05 eV per atom and volumes by 1.5% on average. Its competing phases and elements may have used any of our builds. Put on one zero, their energies agreed within 0.13 meV per atom in nine of ten, but about one magnetic run in fifty ended in another state."}, "notes": ["A learned potential took the relaxation's first steps, and DFT finished it. No distortion of lower symmetry was looked for, except any that an order of spins or orbitals brings, so the crystal may be unstable against one.", "The values with spin–orbit coupling rest on a further run, with no atom moved. All the others leave it out. In our tests on six compounds, our DFT code and VASP differed by 0.01 eV per atom on average in the coupling's effect on the formation energy.", "The hull is built from a list of measured and predicted phases of these elements, in the same method. Most of those were relaxed by a learned potential and then loosely by DFT, which in a few left the potential's cell as it was.", "In our tests the cohesive energies of 22 transition metals missed by 0.4 eV per atom on average, and a compound carries its elements' errors in proportion.", "The states at the Fermi level are averaged over about 0.1 eV.", "A label such as Al1 counts that element's sites, in the structure's order.", "The formation energy is relative to fcc Ca, fcc Au and fcc Al.", "Our list of phases has no other structure of this formula, so none was compared."], "values": {"formation_energy_eV_per_atom": -0.61, "energy_above_hull_meV_per_atom": 67, "cohesive_energy_eV_per_atom": 3.72, "band_gap_eV": 0.0, "states_at_fermi_level_per_eV_per_atom": 0.48, "unenhanced_sommerfeld_coefficient_mJ_per_K2_per_mol_of_atoms": 1.12, "density_g_per_cm3": 6.29, "volume_Å3_per_atom": 20.92, "magnetic_order": "none", "formation_energy_with_spin_orbit_eV_per_atom": -0.633, "band_gap_with_spin_orbit_eV": 0.0, "states_at_fermi_level_with_spin_orbit_per_eV_per_atom": 0.48, "dimensions_of_bonding": 3, "is_polar": false, "nearest_neighbours_Å": {"Au–Al": 2.58, "Ca–Au": 3.04}, "neighbours": {"Ca": "4 Au (1 at 3.04, 2 at 3.17 and 1 at 3.22 Å), 8 Al at 3.19 to 3.45 Å and 3 Ca (2 at 3.64 and 1 at 3.74 Å)", "Au": "5 Al (1 at 2.58 and 4 at 2.68 Å), 4 Ca (1 at 3.04, 2 at 3.17 and 1 at 3.22 Å) and 1 Au at 3.17 Å", "Al1": "4 Au at 2.68 Å, 2 Al at 2.76 Å and 6 Ca (2 at 3.37 and 4 at 3.45 Å) [icosahedron]", "Al2": "3 Au (1 at 2.58 and 2 at 2.68 Å), 4 Al (1 at 2.76, 2 at 3.19 and 1 at 3.25 Å) and 5 Ca (2 at 3.19, 2 at 3.37 and 1 at 3.42 Å)"}, "lowest_mixture_of_other_formulas": [{"formula": "CaAuAl2", "space_group": "Cmcm", "share_of_atoms": 0.571, "formation_energy_eV_per_atom": -0.62, "structure_is_by_analogy": true}, {"formula": "CaAuAl", "space_group": "Pnma", "share_of_atoms": 0.429, "formation_energy_eV_per_atom": -0.752, "structure_is_from": "the Materials Project"}], "energy_above_that_mixture_meV_per_atom": 67}, "structure": {"cell": {"a": 10.718, "b": 4.313, "c": 7.151, "beta": 117.61}, "sites": [["Ca", "4i", 0.3546, 0, 0.2232], ["Au", "4i", 0.3625, 0, 0.7792], ["Al", "2a", 0, 0, 0], ["Al", "4i", 0.1271, 0, 0.4359]], "relaxed_in": "r²SCAN", "before_relaxation": {"source": "a calculated one from the Alexandria database", "space_group": "C2/m", "cell": {"a": 10.698, "b": 4.355, "c": 7.146, "beta": 116.89}, "sites": [["Ca", "4i", 0.352, 0, 0.2216], ["Au", "4i", 0.3616, 0, 0.774], ["Al", "2a", 0, 0, 0], ["Al", "4i", 0.1188, 0, 0.4368]]}}, "notes_on_the_results": {"notes": ["No moments survive from a start with parallel spins."]}, "run_times": {"relaxation_and_ground_state": ["The learned potential PET-MAD, first guess at the structure, which DFT may not use (7 atoms): 17 s on 4 vCPUs (AMD EPYC).", "Our DFT code, r²SCAN single point, 3 runs (7 atoms): from 8 s (240 k-points, light settings) to 41 s (72 k-points, spin-polarised) on 4 vCPUs (AMD EPYC), summing to 64 s.", "Our DFT code, r²SCAN single point (7 atoms, 672 k-points): 9 s on 16 vCPUs (AMD EPYC).", "Our DFT code, r²SCAN relaxation (7 atoms, 288 k-points, 6 steps): 12 s on 16 vCPUs (AMD EPYC).", "Our DFT code, r²SCAN single point with band energies (7 atoms, 288 k-points, bands at 386 k-points): 9 s on 16 vCPUs (AMD EPYC).", "Our DFT code, r²SCAN single point with density of states (7 atoms, 135 k-points, 1,080-point k-mesh for the density of states): 12 s on 16 vCPUs (AMD EPYC).", "Our DFT code, r²SCAN+SOC single point with density of states (7 atoms, 135 k-points, 1,080-point k-mesh for the density of states): 22 s on 16 vCPUs (AMD EPYC).", "Together these used 22 vCPU-minutes."]}}